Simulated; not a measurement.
{"formula": "YbTcRhSi2", "space_group": "I-4m2", "property": "band gap", "method": {"name": "HSE06, without phonons or spin–orbit coupling", "program": "dft", "known_error": "In our tests HSE06 closed several narrow gaps, of up to 0.3 eV, and an optical one of 0.75 eV. A zero can also be false where the real crystal has a lower symmetry."}, "notes": ["The remaining notes are on the crystal's structure and ground state.", "r²SCAN binds trivalent Yb too weakly, by about 0.6 eV for each Yb atom beyond its usual error, and divalent YbCl₂ by 0.4, in our tests against measurement. It also puts Yb's filled 4f levels too high, which narrows the gap of a compound of divalent Yb or closes it."], "caution": "Some of these results are doubtful; see the notes after them.", "structure": {"cell": {"a": 4.183, "c": 9.592}, "sites": [["Yb", "2a", 0, 0, 0], ["Tc", "2c", 0, 0.5, 0.25], ["Rh", "2d", 0, 0.5, 0.75], ["Si", "4e", 0, 0, 0.3682]], "relaxed_in": "r²SCAN", "starting_structure": "a calculated one from the Open Quantum Materials Database"}, "values": {"band_gap_eV": 0.0}, "ground_state": {"method": "r²SCAN", "program": "dft", "energy_above_hull_meV_per_atom": 0, "band_gap_eV": 0.0, "band_gap_with_spin_orbit_eV": 0.0, "magnetic_order": "antiferromagnetic", "kind_of_order_is_decided_in_this_method": false}, "notes_on_the_results": {"notes": ["The moments change markedly in HSE06: one on Yb is 0.00 μB, against 0.31 μB in r²SCAN.", "The remaining notes are on the crystal's structure and ground state.", "The magnetic order is undecided, since the lowest states are too close to rank with confidence. DFT often gives a metal weak moments that the real one lacks, so this one's may not be real.", "Spin–orbit coupling takes the ground state's density of states at the Fermi level from 1.02 to 1.84 per eV per atom. So large a change may come from a sharp peak, and is then unreliable.", "Spin–orbit coupling takes the ground state's largest spin moment from 0.30 to 0.20 μB."]}, "run_times": {"this_property": ["HSE06 single point with band energies (10 atoms, 120 k-points, bands at 12 k-points, spin-polarised): 24 min on 16 vCPUs (Intel Xeon)."]}}